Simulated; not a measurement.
{"material": "amorphous Hf₃₇La₃₇Ti₂₆ oxide", "family": "amorphous high-κ oxides", "design": {"base": "Hf", "second": "Ti", "second_percent": 26, "third": "La", "third_percent": 37, "fourth": null, "fourth_percent": 0, "nitrogen": 0}, "nominal_atomic_percent": {"Hf": 13.14, "La": 13.14, "O": 64.48, "Ti": 9.24}, "method": "One cell of this glass, which learned potentials quenched from the melt and DFT then relaxed. One cell's values scatter about the glass's. Springs kept the hot anions from pairing. So fast a quench leaves more disorder than a real glass has, and the composition may really crystallise or unmix. VASP then calculated the cells in r²SCAN+rVV10 at one k-point, without spin. A cell counts as relaxed if no force is over 0.15 eV/Å. A learned potential proposes how the ions follow a strain or a field, and directions in which it slides are pinned. That can leave one cell's modulus a fifth too high. The moduli are Voigt's averages, an upper bound. Neighbours are counted within 1.32 times the cation's usual distance to its three nearest anions, and their means are over the cations. The mean bond length averages each kind of bond's median. The formation energy is from the elements' crystals and molecules, whose runs had their own cutoff and k-meshes, with no correction. The electrons' responses are plain r²SCAN's. The spectrum is of independent electrons on a finer mesh, with the empty bands raised by HSE06's shift. Tauc's line is fitted where α is 30,000 to 200,000 per cm, and no gap is given where it ends well below the cells' lowest transitions. The index is at 633 nm, from ε∞ in a finite field, with that spectrum's dispersion.", "check_against_measurements": {"summary": "Against measurements on dense films and bulk glasses of oxides and oxynitrides, this method's mean error, and its root-mean-square error in a change, were: density 1% low and 5% (45 cases); Young's modulus 18% low and 21% (29 cases); index 1% high and 3% (34 cases); dielectric constant κ 3% low and 37% (76 cases); Tauc gap 13% low and 23% (31 cases, and 1 with no value). Over amorphous materials of all sorts, they were 1% high and 2% for 50 bond lengths, and 1% high and 13% for 53 coordination numbers. No formation energy or thermal conductivity was compared.", "properties": {"density": {"bar": "met", "least_change_taken_as_resolved": "12%"}, "Young's modulus": {"bar": "missed, with an error in a change of 21% (23% among films), against a bar of 11% and 64% for predicting no change", "least_change_taken_as_resolved": "26%"}, "refractive index": {"bar": "missed, with an error in a change of 4.1% among films, against a bar of 3.5% and 19% for predicting no change", "least_change_taken_as_resolved": "7%"}, "dielectric constant κ": {"bar": "missed, with an error in a change of 37% (45% among films), against a bar of 15% and 90% for predicting no change", "least_change_taken_as_resolved": "57%"}, "Tauc gap": {"bar": "missed, with an error in a change of 23%, against a bar of 9% and 39% for predicting no change", "least_change_taken_as_resolved": "26%"}, "mean bond length": {"bar": "missed, with an error in a change of 2.7% among films, against a bar of 2% and 22% for predicting no change", "least_change_taken_as_resolved": "4%"}, "mean coordination number": {"bar": "missed, with an error in a change of 13% (15% among films), against a bar of 10% and 69% for predicting no change", "least_change_taken_as_resolved": "17%"}}}, "known_limit": "In the comparison with measurements, five of nine films with much La or Zr had a calculated κ of 1.6 to 1.8 times the measured one, though two of LaLuO₃ had a third too little. So a rise in κ that comes from adding either may not be real.", "atoms_in_the_cell": {"Hf": 13, "La": 14, "O": 65, "Ti": 9}, "density_g_per_cm3": 6.693, "youngs_modulus_gpa": 102.752, "mean_coordination": 6.361, "mean_bond_length_angstrom": 2.246, "formation_energy_ev_per_atom": -3.65, "static_dielectric_constant": 20.052, "refractive_index": 2.095, "tauc_gap_ev": 4.608, "bulk_modulus_gpa": 83.11, "shear_modulus_gpa": 39.705, "electronic_dielectric_constant": 4.24, "hse06_gap_between_levels_at_gamma_ev": 4.502, "failures": [], "structure_from_the_learned_potential": {"cubic_cell_side_angstrom": 11.26, "positions_angstrom": {"Hf": [[0.243, 9.315, 7.354], [10.18, 1.757, 6.743], [2.441, 1.536, 0.698], [9.861, 5.663, 8.28], [3.725, 8.147, 7.622], [6.567, 5.0, 10.592], [8.271, 10.307, 5.69], [3.131, 4.857, 1.564], [3.312, 2.471, 3.884], [1.202, 3.232, 9.573], [4.598, 10.976, 5.013], [6.627, 6.56, 6.054], [2.326, 10.306, 9.821]], "La": [[7.763, 8.486, 8.546], [6.23, 1.667, 1.98], [6.196, 5.364, 2.804], [7.907, 2.441, 9.182], [0.803, 7.181, 10.259], [2.944, 7.874, 4.229], [4.467, 7.78, 0.067], [1.562, 4.87, 6.607], [9.459, 3.741, 0.913], [10.039, 7.207, 5.197], [2.244, 1.147, 7.078], [0.245, 11.082, 4.197], [10.246, 0.144, 10.799], [4.865, 3.166, 7.445]], "O": [[5.651, 7.464, 7.575], [3.064, 7.407, 9.393], [1.289, 11.171, 0.338], [0.045, 8.119, 1.254], [1.814, 1.704, 2.621], [4.072, 9.258, 5.952], [5.812, 1.485, 9.024], [10.649, 10.42, 1.874], [2.824, 3.631, 8.362], [4.236, 1.129, 1.014], [9.596, 7.198, 2.758], [9.505, 0.981, 8.472], [4.55, 3.648, 2.579], [5.624, 7.086, 4.312], [3.105, 3.17, 5.715], [2.305, 3.46, 0.127], [8.829, 8.843, 0.347], [6.95, 10.479, 7.263], [2.737, 0.55, 4.837], [10.686, 4.629, 2.762], [0.197, 2.421, 4.962], [4.637, 0.589, 6.922], [9.544, 7.239, 9.636], [2.075, 4.119, 3.193], [8.29, 6.49, 7.255], [0.251, 0.11, 6.663], [6.112, 4.517, 5.787], [0.806, 6.704, 3.825], [0.677, 8.934, 5.469], [1.558, 6.012, 1.044], [0.469, 2.668, 7.736], [0.07, 7.329, 7.783], [7.753, 5.638, 1.056], [2.976, 6.75, 6.413], [9.479, 9.289, 6.999], [10.499, 2.089, 2.264], [9.286, 0.669, 5.289], [3.957, 6.558, 2.278], [2.284, 1.098, 9.658], [7.081, 10.325, 9.839], [5.05, 1.48, 4.029], [7.446, 3.294, 3.503], [6.637, 10.606, 4.51], [7.125, 3.194, 0.193], [7.518, 8.311, 5.357], [9.53, 9.517, 4.084], [7.453, 8.916, 2.369], [5.505, 9.688, 0.698], [10.265, 5.92, 0.439], [4.369, 9.913, 9.18], [0.436, 5.024, 9.174], [4.666, 9.495, 3.458], [8.494, 3.007, 6.684], [8.774, 4.589, 9.664], [10.906, 2.374, 10.645], [1.847, 9.667, 2.992], [6.956, 7.06, 10.408], [0.336, 9.738, 9.569], [8.108, 5.611, 4.711], [10.564, 5.144, 6.453], [4.826, 5.262, 0.23], [2.227, 9.779, 7.847], [2.412, 8.964, 0.141], [7.929, 0.325, 0.861], [6.228, 4.269, 8.809]], "Ti": [[1.12, 9.588, 1.426], [7.766, 3.893, 5.17], [0.095, 6.32, 2.219], [0.344, 3.046, 3.255], [7.196, 9.989, 0.398], [6.329, 8.854, 3.802], [5.65, 11.076, 8.442], [9.457, 8.954, 2.323], [8.78, 6.951, 0.072]]}}, "structure_relaxed_by_dft": {"cubic_cell_side_angstrom": 11.248, "positions_angstrom": {"Hf": [[0.241, 9.311, 7.347], [10.16, 1.752, 6.748], [2.455, 1.53, 0.683], [9.838, 5.666, 8.261], [3.724, 8.138, 7.603], [6.567, 5.001, 10.573], [8.269, 10.294, 5.671], [3.134, 4.846, 1.545], [3.305, 2.466, 3.882], [1.182, 3.231, 9.568], [4.604, 10.971, 5.005], [6.616, 6.554, 6.037], [2.33, 10.29, 9.808]], "La": [[7.739, 8.479, 8.517], [6.244, 1.654, 1.987], [6.183, 5.36, 2.789], [7.915, 2.44, 9.197], [0.795, 7.174, 10.248], [2.955, 7.854, 4.222], [4.458, 7.758, 0.061], [1.548, 4.873, 6.607], [9.426, 3.744, 0.949], [10.043, 7.214, 5.211], [2.237, 1.148, 7.062], [0.246, 11.077, 4.189], [10.245, 0.141, 10.821], [4.862, 3.163, 7.439]], "O": [[5.653, 7.473, 7.559], [3.042, 7.405, 9.375], [1.302, 11.154, 0.34], [0.047, 8.106, 1.282], [1.817, 1.689, 2.601], [4.055, 9.254, 5.943], [5.829, 1.497, 9.001], [10.65, 10.404, 1.88], [2.804, 3.628, 8.355], [4.254, 1.135, 0.994], [9.62, 7.183, 2.8], [9.483, 0.965, 8.464], [4.548, 3.647, 2.577], [5.605, 7.077, 4.312], [3.107, 3.184, 5.707], [2.293, 3.455, 0.123], [8.839, 8.829, 0.344], [6.928, 10.468, 7.237], [2.74, 0.56, 4.822], [10.683, 4.608, 2.766], [0.206, 2.403, 4.954], [4.626, 0.59, 6.918], [9.533, 7.244, 9.608], [2.077, 4.093, 3.173], [8.279, 6.496, 7.24], [0.236, 0.1, 6.674], [6.135, 4.504, 5.774], [0.834, 6.656, 3.845], [0.677, 8.931, 5.46], [1.561, 6.011, 1.043], [0.457, 2.664, 7.731], [0.053, 7.296, 7.748], [7.734, 5.654, 1.059], [2.98, 6.739, 6.399], [9.466, 9.28, 6.99], [10.487, 2.061, 2.254], [9.279, 0.678, 5.276], [3.953, 6.558, 2.268], [2.26, 1.1, 9.648], [7.062, 10.314, 9.82], [5.06, 1.489, 4.034], [7.469, 3.301, 3.487], [6.634, 10.603, 4.492], [7.107, 3.199, 0.223], [7.496, 8.311, 5.355], [9.518, 9.513, 4.083], [7.459, 8.89, 2.372], [5.514, 9.671, 0.724], [10.251, 5.925, 0.452], [4.355, 9.913, 9.176], [0.405, 5.017, 9.171], [4.66, 9.499, 3.455], [8.481, 3.006, 6.698], [8.719, 4.645, 9.7], [10.828, 2.396, 10.612], [1.862, 9.656, 2.996], [6.917, 7.07, 10.398], [0.33, 9.722, 9.553], [8.098, 5.624, 4.705], [10.523, 5.103, 6.437], [4.817, 5.257, 0.232], [2.223, 9.767, 7.834], [2.41, 8.947, 0.138], [7.938, 0.313, 0.849], [6.219, 4.272, 8.794]], "Ti": [[1.132, 9.569, 1.432], [7.797, 3.9, 5.158], [0.11, 6.305, 2.239], [0.349, 3.025, 3.242], [7.196, 9.963, 0.387], [6.319, 8.843, 3.797], [5.655, 11.066, 8.436], [9.462, 8.929, 2.326], [8.772, 6.94, 0.046]]}}, "run_times": ["melt and quench on the learned potential PET-MAD-S 1.6 (with VASP's single points, to correct its pressure), 6 runs (96 to 101 atoms): 7,061 to 16,540 s each on 4 vCPUs (AMD EPYC).", "r²SCAN+rVV10 relaxation in VASP, 6 runs (96 to 101 atoms): 492 to 1,978 s each on 16 vCPUs (AMD EPYC, Intel Xeon).", "r²SCAN response to a field in VASP, 4 runs (96 to 101 atoms): 2,241 to 3,707 s each on 16 vCPUs (AMD EPYC).", "r²SCAN+rVV10 force constants in VASP, 4 runs (96 to 101 atoms): 1,373 to 2,384 s each on 16 vCPUs (AMD EPYC, Intel Xeon).", "r²SCAN+rVV10 elastic constants in VASP, 6 runs (96 to 101 atoms): 1,889 to 9,159 s each on 16 vCPUs (AMD EPYC).", "HSE06 levels in VASP, 4 runs (96 to 101 atoms): 380 to 582 s each on 16 vCPUs (AMD EPYC).", "r²SCAN optical spectrum in VASP, 4 runs (96 to 101 atoms): 851 to 1,407 s each on 16 vCPUs (AMD EPYC, Intel Xeon)."]}